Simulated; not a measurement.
{"formula": "CaLaN4", "space_group": "C2", "property": "Bader charges", "method": {"name": "r²SCAN, with Bader's analysis of the density", "program": "our DFT code", "known_error": "In our tests on over 100 crystals, our DFT code's and VASP's mean charges of an element differed by 0.01 e in the median, and by about 0.3 e at most, in perchlorates, where our DFT code's match a calculation with all the electrons."}, "notes": ["A Bader charge is not an oxidation state: in a salt it's usually smaller, and in an alloy it also counts how the atoms share the space.", "Our own script averages the atoms' charges, and gives any maximum of the density on a bond between two like atoms of a non-metal or metalloid to those atoms.", "Electrons between the atoms, as in an electride, count as an atom's unless the density has a maximum there."], "structure": {"cell": {"a": 6.523, "b": 4.053, "c": 6.503, "beta": 103.42}, "sites": [["Ca", "2a", 0, 0, 0], ["La", "2b", 0, 0.4228, 0.5], ["N", "4c", 0.2007, 0.5863, 0.1911], ["N", "4c", 0.1978, 0.8526, 0.7048]], "relaxed_in": "r²SCAN", "starting_structure": "a calculated one from the Open Quantum Materials Database"}, "values": {"mean_charges_e": {"Ca": 1.51, "La": 1.76, "N": -0.82}, "mean_basin_volumes_Å3": {"Ca": 12.2, "La": 19.4, "N": 13.0}}, "ground_state": {"method": "r²SCAN", "program": "our DFT code", "energy_above_hull_meV_per_atom": 28, "magnetic_order": "none"}, "run_times": {"this_property": ["Our DFT code, r²SCAN single point with Bader charges (6 atoms, 1,176 k-points): 32 s on 4 vCPUs (AMD EPYC)."]}}